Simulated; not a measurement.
{"formula": "NiPdV2O8", "space_group": "P-3m1", "property": "band gap", "method": {"name": "HSE06, without phonons or spin–orbit coupling", "program": "dft", "known_error": "In our tests on 44 magnetic insulators of 3d metals, HSE06 missed the measured gap, mostly an edge of absorption, by 0.7 eV on average, and was usually too wide."}, "notes": ["The least direct gap is taken within one spin.", "HSE06's band edges were sought on its k-mesh, at points where the ground state's bands lie at or near their edges, and where its own levels pointed to a narrower gap. So a place that symmetry doesn't fix is usually taken from those bands, and is only rough.", "Excitations within a partly filled d shell can absorb light far below this gap.", "Coordinates of k are in the reciprocal axes of the conventional cell.", "The remaining notes are on the crystal's structure and ground state.", "r²SCAN+U can choose the wrong magnetic order, or give one to a crystal that really has none."], "caution": "The crystal's structure or ground state is in some doubt; see the notes after the results.", "structure": {"cell": {"a": 5.577, "c": 5.512}, "sites": [["Ni", "1a", 0, 0, 0], ["Pd", "1b", 0, 0, 0.5], ["V", "2d", "1/3", "2/3", 0.1947], ["O", "2d", "1/3", "2/3", 0.9075], ["O", "6i", 0.154, 0.846, 0.2631]], "relaxed_in": "r²SCAN+U (U = 2.4 eV on Ni and 1 eV on V)", "starting_structure": "a calculated one from the Alexandria database"}, "values": {"band_gap_eV": 2.67, "gap_type": "between opposite spins", "valence_top_at": "M", "conduction_bottom_at": "near k = (0.33, 0, 0.33)", "least_direct_gap_eV": 2.73, "least_direct_gap_at": "M", "sizes_of_the_largest_moments_within_atomic_spheres_μB": {"Ni": 1.72}}, "ground_state": {"method": "r²SCAN+U", "program": "dft", "energy_above_hull_meV_per_atom": 133, "band_gap_eV": 1.58, "magnetic_order": "ferromagnetic", "kind_of_order_is_decided_in_this_method": false}, "notes_on_the_results": {"notes": ["The valence top is in the minority spin, and the conduction bottom in the other.", "The remaining notes are on the crystal's structure and ground state.", "The magnetic order is undecided, since the lowest states are too close to rank with confidence.", "The gap depends on the order: in r²SCAN+U and on the same k-points, another state, with opposed spins and no net moment, has a gap that is 0.08 eV wider."]}, "run_times": {"this_property": ["HSE06 single point with band energies (12 atoms, 4×4×4 k-mesh, bands at 3 k-points, spin-polarised): 37 s on 16 vCPUs (AMD EPYC)."]}}